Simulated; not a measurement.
{"material": "monolayer WSSe (S side down) on Au(110)", "family": "contacts to monolayer semiconductors", "design": {"channel": "S-down-WSSe", "contact": "Au", "face": "(110)"}, "system": "monolayer WSSe (S side down) on Au(110)", "channel": "WSSe (S side down)", "contact": "Au", "contact_structure": "fcc", "contact_face": "(110)", "method": "One unstrained sheet on a slab of the contact, relaxed in r²SCAN+rVV10 by our DFT code, with 0.1 eV of Gaussian smearing, from a structure that the learned potential PET-MAD had chosen and relaxed. The free sheet's HSE06 band edges, with spin–orbit shifts from r²SCAN in VASP, are placed by the electrostatic potential at the sheet's innermost atoms. The values are the cells' weighted mean.", "check_against_measurements": {"summary": "Against published spectra of 18 monolayers on clean conductors (such as those of Bruix et al.), hole barriers were 0.20 eV off (root mean square, and 0.64 at worst), and the change from one channel to another 0.13 eV off, while three monolayer transistors' electron barriers (Xing et al. and Liu et al.) were 0.16 to 0.63 eV under the calculated ones. The change from one contact to another is much less sure: in those spectra it was 0.23 eV off, no better than predicting no change (0.20), and in devices, mostly of thicker flakes that were calculated as one sheet, it was 0.34 eV off against 0.42, a gain that rests on one laboratory's series, with only 5 of 14 large calculated changes measured at half their size or more. One more measured contact gave no result, as its relaxation didn't settle. A later comparison, with one spectrum each of MoSSe, WSSe, PtTe₂, phosphorene, arsenene and PbI₂ (such as that of Sakano et al.), was worse: their hole barriers were 0.38 eV off (0.73 for phosphorene), and a change of channel 0.41 eV, against 0.73 for predicting none. Beyond those, only the dichalcogenides of Mo and W, PtSe₂, InSe and GaSe were compared. The other properties, the metallic compounds and most of the other contacts weren't.", "properties": {"electron barrier": {"bar": "missed, with an error of 0.23 eV in a change of contact in spectra, against 0.20 for predicting no change, though it met the bar in devices and, over all the spectra, for a change of channel", "least_change_taken_as_resolved": "0.45 eV"}, "hole barrier": {"bar": "missed, with an error of 0.23 eV in a change of contact in spectra, against 0.20 for predicting no change, though it met the bar in devices and, over all the spectra, for a change of channel", "least_change_taken_as_resolved": "0.45 eV"}}, "failed": {"a barrier's change between two contacts, against spectra": "an error in a change of 0.23 eV, against a bar of 0.40 and 0.20 for predicting no change, though it beat that against devices"}}, "limits": "This is an ideal, clean and static contact to an undoped sheet, unlike a metal that is evaporated straight onto one. The free sheet's edges are moved rigidly, which leaves out the contact's screening of the gap and the mixing of their states. Barriers read from transistors can be far lower. Only pure Fe, Co and Ni have spin, and no charge density wave is looked for, though a contact's free top layer can relax into one. The sheet can shift one thin slab's work function by up to about 0.3 eV.", "notes": ["its edges are moved with the potential at its middle, so once carriers enter a band that lies on one side, the barriers can be off by about 0.3 eV"], "caution": "Some of these results are doubtful; see the notes after them.", "definitions": "The electron barrier is the sheet's conduction edge less the Fermi level, and the hole barrier the Fermi level less its valence edge. The spacing is between the two facing planes of atoms. The work of separation parts the two without letting either relax.", "free_sheet": {"structure": "Janus 2H", "lattice_A": [3.233, 3.233], "ionisation_energy_eV": 5.964, "electron_affinity_eV": 4.034}, "values": {"electron_barrier_eV": 0.493, "hole_barrier_eV": 1.437, "work_function_of_slab_underside_eV": 5.08, "vacuum_level_change_on_adding_sheet_eV": -1.229, "rigid_work_of_separation_J_per_m2": 0.749, "spacing_between_outer_planes_A": 2.52}, "cells": [{"contact_thickness": "6 planes", "contact_strains": [-0.0143, -0.0342], "area_A2": 45.26, "weight": 0.5, "values": {"electron_barrier_eV": 0.471, "hole_barrier_eV": 1.459, "work_function_of_slab_underside_eV": 5.057, "vacuum_level_change_on_adding_sheet_eV": -1.236, "rigid_work_of_separation_J_per_m2": 0.697, "spacing_between_outer_planes_A": 2.532}, "largest_force_eV_per_A": 0.025, "structure_from_learned_potential": {"cell_A": [[0.0, 5.6, 0.0], [-8.082, -2.8, 0.0], [0.0, 0.0, 27.299]], "symbols": ["W", "S", "Se", "W", "S", "Se", "W", "S", "Se", "W", "S", "Se", "W", "S", "Se", "Au", "Au", "Au", "Au", "Au", "Au", "Au", "Au", "Au", "Au", "Au", "Au", "Au", "Au", "Au", "Au", "Au", "Au", "Au", "Au", "Au", "Au", "Au", "Au"], "positions_A": [[-6.486, 3.812, 18.586], [-6.502, 5.679, 17.065], [-6.488, 5.674, 20.299], [-3.254, 3.812, 18.599], [-3.277, 5.671, 17.057], [-3.257, 5.68, 20.295], [-4.88, 6.612, 18.598], [-4.854, 8.47, 17.058], [-4.874, 8.48, 20.296], [-0.026, 3.811, 18.609], [-0.024, 5.669, 17.067], [-0.025, 5.684, 20.293], [-1.646, 6.612, 18.586], [-1.628, 8.48, 17.065], [-1.643, 8.473, 20.299], [-0.001, -0.001, 14.61], [-4.018, -0.0, 14.562], [-0.003, 2.798, 14.525], [-4.067, 2.799, 14.557], [-6.066, 1.4, 13.125], [-2.018, 4.2, 13.125], [-6.061, -1.393, 13.125], [-2.023, 1.406, 13.124], [-4.041, 0.0, 11.559], [0.0, 2.8, 11.559], [-4.041, 2.8, 11.559], [0.0, 5.6, 11.559], [-2.021, 4.2, 10.014], [-6.062, -1.4, 10.014], [-2.021, 1.4, 10.014], [-6.062, 1.4, 10.014], [0.0, 2.8, 8.393], [-4.041, 2.8, 8.393], [0.0, 0.0, 8.393], [-4.041, 0.0, 8.393], [-6.062, -1.4, 7.0], [-2.021, 1.4, 7.0], [-6.062, 1.4, 7.0], [-2.021, 4.2, 7.0]]}, "structure_after_dft": {"cell_A": [[0.0, 5.6, 0.0], [-8.082, -2.8, 0.0], [0.0, 0.0, 27.299]], "symbols": ["W", "S", "Se", "W", "S", "Se", "W", "S", "Se", "W", "S", "Se", "W", "S", "Se", "Au", "Au", "Au", "Au", "Au", "Au", "Au", "Au", "Au", "Au", "Au", "Au", "Au", "Au", "Au", "Au", "Au", "Au", "Au", "Au", "Au", "Au", "Au", "Au"], "positions_A": [[-6.484, 3.811, 18.576], [-6.499, 5.675, 17.043], [-6.489, 5.67, 20.287], [-3.251, 3.804, 18.585], [-3.272, 5.667, 17.046], [-3.256, 5.676, 20.281], [-4.879, 6.605, 18.584], [-4.858, 8.468, 17.046], [-4.874, 8.475, 20.282], [-0.024, 3.801, 18.589], [-0.023, 5.666, 17.052], [-0.024, 5.68, 20.276], [-1.645, 6.611, 18.575], [-1.632, 8.476, 17.044], [-1.641, 8.469, 20.287], [-0.001, 0.001, 14.52], [-4.033, -0.001, 14.526], [-0.0, 2.796, 14.491], [-4.049, 2.798, 14.519], [-6.06, 1.398, 13.118], [-2.022, 4.198, 13.117], [-6.056, -1.395, 13.11], [-2.028, 1.405, 13.111], [-4.041, 0.0, 11.531], [0.0, 2.8, 11.531], [-4.041, 2.8, 11.531], [0.0, 5.6, 11.531], [-2.021, 4.2, 10.048], [-6.062, -1.4, 10.048], [-2.021, 1.4, 10.048], [-6.062, 1.4, 10.048], [0.0, 2.8, 8.436], [-4.041, 2.8, 8.436], [0.0, 0.0, 8.436], [-4.041, 0.0, 8.436], [-6.062, -1.4, 7.079], [-2.021, 1.4, 7.079], [-6.062, 1.4, 7.079], [-2.021, 4.2, 7.079]]}}, {"contact_thickness": "7 planes", "contact_strains": [-0.0143, -0.0342], "area_A2": 45.26, "weight": 0.5, "values": {"electron_barrier_eV": 0.515, "hole_barrier_eV": 1.415, "work_function_of_slab_underside_eV": 5.102, "vacuum_level_change_on_adding_sheet_eV": -1.222, "rigid_work_of_separation_J_per_m2": 0.8, "spacing_between_outer_planes_A": 2.507}, "largest_force_eV_per_A": 0.014, "structure_from_learned_potential": {"cell_A": [[0.0, 5.6, 0.0], [-8.082, -2.8, 0.0], [0.0, 0.0, 28.842]], "symbols": ["W", "S", "Se", "W", "S", "Se", "W", "S", "Se", "W", "S", "Se", "W", "S", "Se", "Au", "Au", "Au", "Au", "Au", "Au", "Au", "Au", "Au", "Au", "Au", "Au", "Au", "Au", "Au", "Au", "Au", "Au", "Au", "Au", "Au", "Au", "Au", "Au", "Au", "Au", "Au", "Au"], "positions_A": [[-6.486, 3.813, 20.128], [-6.502, 5.68, 18.607], [-6.488, 5.675, 21.841], [-3.254, 3.814, 20.141], [-3.277, 5.672, 18.599], [-3.257, 5.682, 21.837], [-4.879, 6.614, 20.141], [-4.854, 8.472, 18.6], [-4.874, 8.481, 21.838], [-0.025, 3.813, 20.151], [-0.023, 5.67, 18.61], [-0.024, 5.686, 21.835], [-1.646, 6.613, 20.128], [-1.628, 8.481, 18.608], [-1.643, 8.474, 21.842], [-0.001, 0.0, 16.156], [-4.017, 0.0, 16.11], [-0.004, 2.799, 16.072], [-4.07, 2.8, 16.105], [-6.066, 1.399, 14.671], [-2.019, 4.199, 14.67], [-6.062, -1.393, 14.67], [-2.023, 1.406, 14.669], [-4.041, 0.0, 13.117], [0.0, 2.8, 13.117], [-4.041, 2.8, 13.117], [0.0, 5.6, 13.117], [-2.021, 4.2, 11.544], [-6.062, -1.4, 11.544], [-2.021, 1.4, 11.544], [-6.062, 1.4, 11.544], [0.0, 2.8, 10.017], [-4.041, 2.8, 10.017], [0.0, 0.0, 10.017], [-4.041, 0.0, 10.017], [-6.062, -1.4, 8.387], [-2.021, 1.4, 8.387], [-6.062, 1.4, 8.387], [-2.021, 4.2, 8.387], [-4.041, 2.8, 7.0], [0.0, 0.0, 7.0], [-4.041, 0.0, 7.0], [0.0, 2.8, 7.0]]}, "structure_after_dft": {"cell_A": [[0.0, 5.6, 0.0], [-8.082, -2.8, 0.0], [0.0, 0.0, 28.842]], "symbols": ["W", "S", "Se", "W", "S", "Se", "W", "S", "Se", "W", "S", "Se", "W", "S", "Se", "Au", "Au", "Au", "Au", "Au", "Au", "Au", "Au", "Au", "Au", "Au", "Au", "Au", "Au", "Au", "Au", "Au", "Au", "Au", "Au", "Au", "Au", "Au", "Au", "Au", "Au", "Au", "Au"], "positions_A": [[-6.482, 3.815, 20.096], [-6.501, 5.678, 18.564], [-6.487, 5.672, 21.81], [-3.249, 3.808, 20.105], [-3.275, 5.67, 18.566], [-3.255, 5.679, 21.802], [-4.879, 6.608, 20.104], [-4.851, 8.47, 18.566], [-4.872, 8.478, 21.803], [-0.022, 3.804, 20.11], [-0.021, 5.669, 18.574], [-0.022, 5.684, 21.797], [-1.645, 6.615, 20.095], [-1.627, 8.478, 18.564], [-1.639, 8.471, 21.81], [0.0, 0.0, 16.067], [-4.024, -0.002, 16.069], [0.001, 2.795, 16.038], [-4.057, 2.799, 16.065], [-6.061, 1.397, 14.658], [-2.022, 4.197, 14.657], [-6.055, -1.394, 14.649], [-2.025, 1.406, 14.65], [-4.041, 0.0, 13.098], [0.0, 2.8, 13.098], [-4.041, 2.8, 13.098], [0.0, 5.6, 13.098], [-2.021, 4.2, 11.558], [-6.062, -1.4, 11.558], [-2.021, 1.4, 11.558], [-6.062, 1.4, 11.558], [0.0, 2.8, 10.062], [-4.041, 2.8, 10.062], [0.0, 0.0, 10.062], [-4.041, 0.0, 10.062], [-6.062, -1.4, 8.463], [-2.021, 1.4, 8.463], [-6.062, 1.4, 8.463], [-2.021, 4.2, 8.463], [-4.041, 2.8, 7.094], [0.0, 0.0, 7.094], [-4.041, 0.0, 7.094], [0.0, 2.8, 7.094]]}}], "notes_on_the_results": {"notes": ["the sheet is polar, so its ionisation energy and affinity are those of the side that faces the contact; on the free sheet's far side the vacuum level differs from that side's by −0.71 eV, in r²SCAN", "some of the sheet's atoms lie about a bond's length from the contact's, so mixed states may lie in its gap"]}, "run_times": ["starting structure from the learned potential PET-MAD, 2 runs (39 to 43 atoms): 31 to 33 s each on 16 vCPUs (AMD EPYC, Intel Xeon).", "r²SCAN+rVV10 relaxation in our DFT code, 2 runs (39 to 43 atoms): 197 to 200 s each on 16 vCPUs (AMD EPYC).", "r²SCAN+rVV10 single point in our DFT code, 2 runs (39 to 43 atoms): 160 to 204 s each on 16 vCPUs (AMD EPYC, Intel Xeon).", "r²SCAN+rVV10 single points on the whole and its two parts in our DFT code, 2 runs (39 to 43 atoms): 76 to 95 s each on 16 vCPUs (AMD EPYC, Intel Xeon)."]}